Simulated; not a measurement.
{"formula": "Cu3N", "space_group": "Pm-3m", "property": "barrier to an ion's migration", "of": {"ion": "Cu", "charge": 1, "mechanism": "interstitial", "path": "the easiest"}, "method": {"name": "HSE06 in a supercell, on paths from nudged elastic bands in the learned potential PET-MAD", "program": "The DFT code, with UPET 0.3.1 and ASE 3.30 for the paths", "known_error": "In our tests on 21 barriers of charged defects in insulators, nearly all of them vacancies, HSE06 missed the measured one by 0.16 eV on average and was too low in 17, where r²SCAN missed by 0.13 eV."}, "notes": ["The barrier is the least energy, above the lowest form of one isolated interstitial, at which the hops that were found join into an endless path. The energy to make the interstitial, its binding to other defects, and zero-point motion are left out.", "The supercell has 64 atoms and repeats every 10.7 Å, with the crystal's lattice held. The interstitial is made by adding Cu⁺, against a uniform background charge, so no polaron goes with it. The lattice is r²SCAN's, and HSE06's own could give another barrier. The potential has no notion of charge, so its own energies may be those of another charge.", "The potential's own figures, the hops' lengths and the size corrections come from structures that the learned potential PET-MAD relaxed and DFT didn't. The potential was trained on r²SCAN, and has no notion of charge.", "Each energy has its own size correction, for the strain between the defect and its periodic copies, which the potential finds in a cell of 256 atoms.", "HSE06 samples the supercell's whole zone with a mesh of 8 k-points.", "The search follows a limited number of forms and hops, and can miss a lower path.", "Fixed settings of the search for hops, unless a run says otherwise: BFGS relaxes the defect's forms to 0.015 eV/Å or for 150 steps, whichever comes first. Each hop is first relaxed halfway along, in up to 5 of the roomiest ways past the atoms in between. Only hops that may bear on a barrier, and a few more, get a band, by one of those ways. Another way gets one only if its middle lies below that band's top, so a lower way can be missed. A band starts with 5 to 9 images between its ends, and has springs of 1 eV/Å² and the improved tangent. FIRE moves it to 0.3 eV/Å or for 25 steps, and then, with its top image climbing and looser limits for the others, to 0.04 eV/Å or for 80 steps. A band that passes a resting place is split there. A top image that hasn't settled is then moved on its own, by BFGS. A hop is given up if its ends relax to other places, if over 0.12 eV/Å is left on its top image, or if an atom jumps over 2.2 Å between images. In a larger cell BFGS relaxes each form and saddle to 0.01 eV/Å or for 110 steps, with a saddle kept from moving along its unstable mode, or along its band if none is found. It counts as lost there if its fastest atom's distance to one of its 4 nearest neighbours changes by over 0.3 Å. Any band still running 120 minutes into the search is stopped, and so is any relaxation at 180 minutes.", "Fixed settings of the denser bands in PET-MAD: up to 12 hops that still have no saddle, and may decide the easiest path or the barrier that was asked for, get such bands from two starts, and keep the lower. Those have 7 to 35 images between their ends, whatever number the run has set, and springs of 5 eV/Å². FIRE moves them whole for up to 250 steps, and only then do their top images climb, by BFGS. They are given up 220 minutes into the search, and in this potential the search's other two limits on time are 180 minutes longer than usual.", "Fixed settings of DFT's correction of a hop: it takes up to 10 quasi-Newton steps, which start from the potential's force constants and move no atom over 0.2 Å. They end once the next is predicted to change the energy by under 0.02 eV, or 0.06 after the last that is allowed, and that change is added. A saddle whose first forces reach 0.15 eV/Å (rms) is also tested by a step off it, if any step is left. HSE06 takes its own such steps after the semilocal functional's, from that one's geometry and force constants wherever it has settled the cell."], "caution": "The crystal's structure or ground state is in some doubt; see the notes after the results.", "structure": {"cell": {"a": 3.788}, "sites": [["Cu", "3c", 0, 0.5, 0.5], ["N", "1b", 0.5, 0.5, 0.5]], "relaxed_in": "r²SCAN", "starting_structure": "a measured one from the Crystallography Open Database"}, "values": {"barrier_eV": 1.24, "path_crosses_the_crystal": "in all three directions", "hops_calculated_in_DFT": [{"between": "two like interstitial sites", "atoms_move_in_step": false, "atoms_move_by_Å": [2.68, 2.68], "saddle_above_the_lowest_form_eV": 1.24}], "neighbours_of_the_ion_that_moves_farthest": {"at_the_limiting_saddle": "2 N at 2.54 Å and 6 Cu at 2.43 to 2.84 Å", "nearest_other_atom_there": "Cu at 3.15 Å", "nearest_N_there_had_they_not_moved": "2.53 Å"}, "size_correction_in_the_barrier_eV": 0.0, "by_the_learned_potential_alone": {"barrier_eV": 0.92, "energies_along_the_limiting_hop_without_size_correction_eV": [0.0, 0.39, 0.91, 0.77, 0.44, 0.29, 0.45, 0.78, 0.91, 0.38, 0.0], "limiting_hop_bows_by_Å": 0.0}}, "ground_state": {"method": "r²SCAN", "program": "dft", "energy_above_hull_meV_per_atom": 242, "magnetic_order": "none"}, "notes_on_the_results": {"notes": ["As the potential relaxes it, without DFT, the interstitial is at (0.00, 0.00, 0.00), with 8 N at 3.30 Å and 12 Cu at 2.63 Å.", "In the potential, and before any correction for the cell's size, the limiting hop has a resting place on the way, 0.62 eV below the saddle.", "For comparison, r²SCAN by the DFT code puts the limiting saddle 1.00 eV above the same form of the interstitial, with the same correction for the cell's size, where HSE06 has 1.24. r²SCAN's forces were already small for the interstitial and the saddle, which it left as the potential had relaxed them.", "On the interstitial as the potential had relaxed it, HSE06 found forces of 0.14 eV/Å (rms), and took 1 step, which moved atoms by up to 0.03 Å. On the saddle as the potential had relaxed it, HSE06 found forces of 0.19 eV/Å (rms), and took 1 step, which moved atoms by up to 0.19 Å.", "Of 5 candidate hops, the potential has a finished band for 1. The search dropped 2 of the 5 beforehand, for lying over about 5 eV halfway or for sliding to another resting place. Those with no finished band include one in which 2 atoms move, by 2.68 and 2.68 Å, whose roughly relaxed middle lies at 1.69 eV.", "In the supercell the potential has 0.91 eV for the saddle that limits its own easiest path, and on the same structures, with no atom moved, a second potential, PET-OMat, has 0.84 eV.", "The remaining notes are on the crystal's structure and ground state.", "Learned potentials relaxed some other structures of this formula and put them higher, and DFT didn't calculate them, so one may still be lower.", "In r²SCAN, a gap as narrow as this crystal's is often half the real one, or less."]}, "run_times": {"this_property": ["HSE06 single point (4 atoms, 128 k-points): 6 s on 16 vCPUs (AMD EPYC).", "HSE06 single point, 7 runs (65 atoms, 2×2×2 k-mesh, charged cell): from 58 s to 3.4 min (spin-polarised) on 32 vCPUs (AMD EPYC), summing to 12 min.", "r²SCAN single point, 2 runs: 5 s (4 atoms, 128 k-points) and 32 s (65 atoms, 2×2×2 k-mesh, charged cell) on 4 vCPUs (AMD EPYC).", "r²SCAN single point (65 atoms, 2×2×2 k-mesh, charged cell): 19 s on 16 vCPUs (AMD EPYC).", "The learned potential PET-MAD, relaxations and nudged elastic bands for an interstitial's hops, then single points of the smaller cell in PET-OMat (65 atoms, at least 1 path, minima and saddles relaxed again with 257 atoms): 6.0 min on 16 vCPUs (AMD EPYC).", "The learned potential PET-MAD, finite-difference Hessian to precondition DFT's steps, 2 runs (65 atoms): 62 to 64 s each on 4 vCPUs (AMD EPYC).", "Together these used 8.1 vCPU-hours."]}}